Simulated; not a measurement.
{"formula": "ErIrGa", "space_group": "Pnma", "property": "Mössbauer parameters", "of": {"nucleus": "193Ir"}, "method": {"name": "r²SCAN", "program": "our DFT code", "known_error": "These runs use's own PAW data, which differ from the ground state's."}, "notes": ["Spin–orbit coupling is left out, which can move the gradients at and beside Ir. In our tests it moved some heavy elements' by next to nothing, and Bi's in Bi₂Se₃ by over half.", "The remaining notes are on the crystal's structure and ground state.", "Er is calculated as trivalent, with its 4f electrons held in the core, so their moment and levels are left out. Its PAW file is pslibrary's, regenerated with an added f projector that was set by agreement with VASP.", "The ground state's values with spin–orbit coupling are our DFT code's without it, plus the changes that VASP finds in r²SCAN, since our DFT code can't add it with our PAW files that hold 4f electrons in the core."], "structure": {"cell": {"a": 6.736, "b": 4.269, "c": 7.701}, "sites": [["Er", "4c", 0.0244, 0.25, 0.1867], ["Ir", "4c", 0.2683, 0.25, 0.887], ["Ga", "4c", 0.1544, 0.25, 0.5673]], "relaxed_in": "r²SCAN", "starting_structure": "a calculated one from the Materials Project"}, "values": {"sites": {"Ir": {"isomer_shift_mm_per_s": 1.33, "quadrupole_splitting_mm_per_s": 4.08, "Vzz_1e21_V_per_m2": 26.3, "asymmetry": 0.17, "Vzz_axis": "at 85° to its shortest bond (to Ga)"}}}, "ground_state": {"method": "r²SCAN", "program": "our DFT code", "energy_above_hull_meV_per_atom": 0, "magnetic_order_without_4f_moments": "none"}, "notes_on_the_results": {"notes": ["The parameters are for atoms at rest. Velocities are for the γ ray of 73 keV. The splitting has the sign of eQVzz, for the ground level's tabulated quadrupole moment Q of +751 mb (Stone, IAEA, INDC(NDS)-0833, 2021).", "By Löwdin's projections in our DFT code, Ir's d orbitals hold 8.15 electrons, and dxy + dx²−y² − (dxz + dyz)/2 − dz² is −0.05, with z along the axis of Vzz. These counts move charge from anions to cations, so they compare only between sites with like neighbours, and to about 0.03 electron. A positive imbalance makes Vzz more positive, but uneven p orbitals, which aren't counted, often outweigh it.", "The isomer shift is against Ir metal, from the density at the nucleus by a straight line that is fitted to the measured shifts of 7 sites. So few sites make the known error itself unsure, and five of them are complex ions, which we calculated in salts of our own choice. Any hyperfine field from the 4f moments of Er is left out."]}, "run_times": {"this_property": ["Our DFT code, r²SCAN single point with electric field gradients (12 atoms, 840 k-points): 1.7 min on 4 vCPUs (Intel Xeon).", "Our DFT code, r²SCAN single point with electric field gradients on a coarser k-mesh as a check (12 atoms, 420 k-points): 78 s on 4 vCPUs (Intel Xeon).", "Our DFT code, r²SCAN single point (12 atoms, 420 k-points): 19 s on 16 vCPUs (AMD EPYC).", "Together these used 17 vCPU-minutes."]}}